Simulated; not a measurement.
{"material": "amorphous Ga₀.₆Al₀.₄O₁.₀₉N₀.₂₇ on Si", "family": "amorphous insulators on silicon, germanium and other cubic channels", "design": {"channel": "Si", "host": "Ga", "guest": "Al", "share": 0.4, "nitrogen": 0.2}, "what": "one periodic stack of amorphous Ga₀.₆Al₀.₄O₁.₀₉N₀.₂₇ and Si(001), with two interfaces", "formula": "Al24Ga36N20O76Si88", "method": "A stack is periodic, with two abrupt interfaces on Si(001), and has no native oxide, interlayer, hydrogen or fixed charge. The insulator has just enough extra anions to take the electrons of the faces' cut bonds. The insulator was melted and quenched between the faces by the learned potential PET-MAD, with every mass set to 25 u, under restraints that keep the channel whole, its back bonds free of anions, the anions apart and the film unpolarised. Then r²SCAN relaxed it for up to about eight steps at one k-point, with the channel's inner planes held, and lined up the two sides by the potentials at their atoms. The insulator's edges are medians over 6 cells of the glass alone, which PET-MAD quenched and r²SCAN relaxed. They are from PBE0 with 1/ε∞ of exact exchange, in one snapshot of PET-MAD's zero-point and 300 K vibrations. The channel's edges are HSE06's at r²SCAN's lattice, with the valence edge raised as spin–orbit coupling raises r²SCAN's. The code is our DFT code, but for the channel's lattice and spin–orbit shift and the glass's ε∞, which are VASP's.", "check_against_measurements": {"summary": "This method failed its check, against internal photoemission from one group on 12 channels and photoemission from seven groups on silicon. Between channels, a change in the insulator's conduction edge over the channel's valence edge was 0.68 eV off (root mean square), where 0.5 was allowed and predicting no change gives 0.70. A change of insulator was 0.69 eV off for electrons, against 0.64, and 0.87 for holes, against 0.92. Without silica, both were about twice as far off as predicting no change. Against internal photoemission, the conduction edges of insulators other than silica lay 0.5 eV too low on silicon, on average, and 0.5 eV too high on germanium. Barriers for holes were 0.7 eV too high on average, and Al₂O₃'s and HfO₂'s on silicon 0.9 to 2.3 eV too high. Nine of the alloy channels weren't compared, SiGe among them. The channel's gap, which the barrier for electrons subtracts, is unchecked, as are the density, the permittivity and the bonds.", "properties": {}}, "caveats": ["The potential feels no long-range field, and it sets where the ions near the interface end up, and so the interface's dipole. Melting eight pairs again in r²SCAN moved their mean barriers by up to 0.7 eV, and the standard errors leave that out.", "A stack has a gap if r²SCAN gives it over 0.3 eV at its one k-point. The others are averaged in, and the mean is unsound if they are the majority.", "By our own rule, a cell is partly crystallised if its cations' strongest Bragg peak is over half a perfect crystal's. Glassy ones have 0.15 to 0.4 of it, and some lie between.", "The hybrid's gaps of these glasses can miss those of real films by about 2 eV either way. Silica's is 9.9 eV against a measured 8.9 (Afanas'ev and Stesmans, 2000)."], "this_stack": {"electron_barrier_ev": null, "hole_barrier_ev": null, "r2scan_gap_at_one_k_point_ev": 0.054}, "mean_of_all_stacks": {"electron_barrier_ev": null, "hole_barrier_ev": null, "percent_with_a_gap": 10.0}, "partly_crystallised": false, "strongest_bragg_peak_of_the_cations": 0.153, "mean_atom_of_the_channel_faces": {"bonds_to_insulator_anions": 2.0, "bonds_to_insulator_cations": 0.062, "bonds_along_the_face": 0.0, "share_with_under_four_bonds": 0.0}, "largest_force_left_ev_angstrom": 0.089, "quench_ps": 13.8, "structure_from_learned_potential": {"lattice_angstrom": [[10.88, 0.0, 0.0], [0.0, 10.88, 0.0], [0.0, 0.0, 32.21]], "sites_fractional": [["Si", 0.0305, 0.0272, 0.423], ["Si", 0.2216, 0.2463, 0.4205], ["Si", 0.9925, 0.505, 0.4181], ["Si", 0.1962, 0.7048, 0.4344], ["Si", 0.4848, 0.981, 0.4191], ["Si", 0.7847, 0.3187, 0.4297], ["Si", 0.53, 0.5265, 0.4276], ["Si", 0.7263, 0.7444, 0.4204], ["Si", 0.1121, 0.3749, 0.3755], ["Si", 0.3691, 0.1279, 0.3817], ["Si", 0.1248, 0.8677, 0.3845], ["Si", 0.3656, 0.6244, 0.3892], ["Si", 0.6313, 0.3868, 0.382], ["Si", 0.8736, 0.1389, 0.387], ["Si", 0.6188, 0.8752, 0.3758], ["Si", 0.8716, 0.6366, 0.3787], ["Si", 0.9923, 0.2447, 0.3367], ["Si", 0.2493, 0.9963, 0.3394], ["Si", 0.0017, 0.7549, 0.3378], ["Si", 0.2515, 0.5013, 0.3399], ["Si", 0.5024, 0.2517, 0.3405], ["Si", 0.7527, 0.0071, 0.3402], ["Si", 0.4905, 0.7433, 0.3392], ["Si", 0.7521, 0.5051, 0.3372], ["Si", 0.125, 0.125, 0.2955], ["Si", 0.375, 0.375, 0.2955], ["Si", 0.125, 0.625, 0.2955], ["Si", 0.375, 0.875, 0.2955], ["Si", 0.625, 0.125, 0.2955], ["Si", 0.875, 0.375, 0.2955], ["Si", 0.625, 0.625, 0.2955], ["Si", 0.875, 0.875, 0.2955], ["Si", 0.0, 0.0, 0.2533], ["Si", 0.25, 0.25, 0.2533], ["Si", 0.0, 0.5, 0.2533], ["Si", 0.25, 0.75, 0.2533], ["Si", 0.5, 0.0, 0.2533], ["Si", 0.75, 0.25, 0.2533], ["Si", 0.5, 0.5, 0.2533], ["Si", 0.75, 0.75, 0.2533], ["Si", 0.125, 0.375, 0.2111], ["Si", 0.375, 0.125, 0.2111], ["Si", 0.125, 0.875, 0.2111], ["Si", 0.375, 0.625, 0.2111], ["Si", 0.625, 0.375, 0.2111], ["Si", 0.875, 0.125, 0.2111], ["Si", 0.625, 0.875, 0.2111], ["Si", 0.875, 0.625, 0.2111], ["Si", 0.0, 0.25, 0.1689], ["Si", 0.25, 0.0, 0.1689], ["Si", 0.0, 0.75, 0.1689], ["Si", 0.25, 0.5, 0.1689], ["Si", 0.5, 0.25, 0.1689], ["Si", 0.75, 0.0, 0.1689], ["Si", 0.5, 0.75, 0.1689], ["Si", 0.75, 0.5, 0.1689], ["Si", 0.125, 0.125, 0.1267], ["Si", 0.375, 0.375, 0.1267], ["Si", 0.125, 0.625, 0.1267], ["Si", 0.375, 0.875, 0.1267], ["Si", 0.625, 0.125, 0.1267], ["Si", 0.875, 0.375, 0.1267], ["Si", 0.625, 0.625, 0.1267], ["Si", 0.875, 0.875, 0.1267], ["Si", 0.0083, 0.9923, 0.0815], ["Si", 0.253, 0.246, 0.0835], ["Si", 0.0049, 0.4932, 0.0846], ["Si", 0.2556, 0.7444, 0.0827], ["Si", 0.5086, 0.99, 0.0842], ["Si", 0.7525, 0.2518, 0.0841], ["Si", 0.5063, 0.4943, 0.0816], ["Si", 0.7622, 0.7398, 0.0822], ["Si", 0.1195, 0.3622, 0.0415], ["Si", 0.3878, 0.1227, 0.0435], ["Si", 0.139, 0.8649, 0.0359], ["Si", 0.3724, 0.6093, 0.0392], ["Si", 0.6389, 0.3754, 0.037], ["Si", 0.8805, 0.1263, 0.0437], ["Si", 0.6341, 0.8592, 0.0401], ["Si", 0.8942, 0.6141, 0.0381], ["Si", 0.9916, 0.245, 0.9933], ["Si", 0.305, 0.9699, 0.0002], ["Si", 0.0414, 0.7121, 0.9911], ["Si", 0.2244, 0.4947, 0.9967], ["Si", 0.5252, 0.2275, 0.9982], ["Si", 0.7341, 0.0237, 0.0042], ["Si", 0.4934, 0.7408, 0.9974], ["Si", 0.7995, 0.4672, 0.992], ["O", 0.9914, 0.9627, 0.466], ["O", 0.3487, 0.5671, 0.7963], ["N", 0.6982, 0.4182, 0.6362], ["O", 0.4676, 0.2689, 0.9544], ["Ga", 0.099, 0.1207, 0.6842], ["Al", 0.1747, 0.4533, 0.4831], ["O", 0.2549, 0.3348, 0.4596], ["N", 0.0259, 0.4367, 0.8856], ["O", 0.8603, 0.8835, 0.5417], ["N", 0.5932, 0.6925, 0.6116], ["O", 0.5687, 0.0653, 0.4482], ["O", 0.6296, 0.6371, 0.4357], ["Ga", 0.3424, 0.4836, 0.6915], ["Ga", 0.8435, 0.2421, 0.7234], ["O", 0.533, 0.6707, 0.9512], ["Ga", 0.1138, 0.2999, 0.8624], ["Ga", 0.8493, 0.0405, 0.6458], ["O", 0.7288, 0.8013, 0.9152], ["O", 0.1212, 0.8213, 0.5613], ["O", 0.2646, 0.3622, 0.5795], ["N", 0.9165, 0.1045, 0.6949], ["Ga", 0.4565, 0.0647, 0.5618], ["Ga", 0.719, 0.4222, 0.7706], ["O", 0.1423, 0.2435, 0.7223], ["Ga", 0.4239, 0.5633, 0.5203], ["Ga", 0.0211, 0.1593, 0.5956], ["N", 0.8885, 0.4251, 0.4506], ["N", 0.894, 0.3492, 0.971], ["N", 0.9164, 0.3993, 0.71], ["Ga", 0.6074, 0.3664, 0.5195], ["O", 0.8151, 0.9859, 0.9648], ["O", 0.2398, 0.803, 0.744], ["O", 0.2206, 0.764, 0.4834], ["O", 0.0017, 0.9807, 0.6271], ["O", 0.1464, 0.1945, 0.6352], ["Al", 0.5742, 0.3822, 0.6811], ["Al", 0.8548, 0.7244, 0.5515], ["N", 0.8225, 0.137, 0.5972], ["O", 0.7738, 0.3644, 0.8759], ["O", 0.4969, 0.3156, 0.8795], ["O", 0.3658, 0.7988, 0.8972], ["O", 0.5397, 0.0609, 0.7867], ["Ga", 0.6525, 0.5363, 0.5859], ["Al", 0.8651, 0.8711, 0.9335], ["Ga", 0.4378, 0.6411, 0.8983], ["N", 0.4133, 0.867, 0.9821], ["O", 0.7218, 0.1279, 0.8502], ["Al", 0.0113, 0.0066, 0.8585], ["O", 0.6258, 0.1179, 0.9878], ["O", 0.4122, 0.8764, 0.4453], ["O", 0.3227, 0.5148, 0.8966], ["Ga", 0.7381, 0.7407, 0.6421], ["O", 0.6906, 0.8409, 0.8277], ["Ga", 0.8122, 0.4836, 0.6757], ["N", 0.8566, 0.6405, 0.8459], ["O", 0.519, 0.0458, 0.6986], ["O", 0.1157, 0.7596, 0.6583], ["O", 0.2562, 0.5559, 0.5167], ["O", 0.5568, 0.196, 0.5296], ["Al", 0.6399, 0.1397, 0.4864], ["Ga", 0.9309, 0.4892, 0.8359], ["O", 0.2978, 0.0339, 0.9515], ["O", 0.1859, 0.343, 0.81], ["Al", 0.1547, 0.8591, 0.7012], ["O", 0.7536, 0.6388, 0.6896], ["Ga", 0.4565, 0.4406, 0.772], ["O", 0.397, 0.8663, 0.6346], ["O", 0.7346, 0.9135, 0.654], ["O", 0.3995, 0.2758, 0.759], ["Ga", 0.8001, 0.3164, 0.5949], ["Al", 0.6791, 0.6504, 0.9226], ["O", 0.9743, 0.3333, 0.5981], ["Ga", 0.618, 0.4303, 0.8645], ["N", 0.5526, 0.0064, 0.8945], ["N", 0.6669, 0.2939, 0.7254], ["Ga", 0.3565, 0.7389, 0.782], ["N", 0.7605, 0.4201, 0.5473], ["O", 0.1503, 0.9856, 0.8876], ["N", 0.7727, 0.5334, 0.9446], ["O", 0.1747, 0.4617, 0.66], ["O", 0.1272, 0.7103, 0.8788], ["Ga", 0.0881, 0.4006, 0.7054], ["O", 0.5634, 0.7769, 0.6932], ["Ga", 0.1105, 0.4168, 0.5765], ["Al", 0.3645, 0.8452, 0.4955], ["Al", 0.3627, 0.3464, 0.9204], ["O", 0.2698, 0.837, 0.8192], ["O", 0.0593, 0.4105, 0.5199], ["Al", 0.1325, 0.6728, 0.5335], ["N", 0.1373, 0.6017, 0.9688], ["O", 0.5211, 0.7655, 0.7705], ["O", 0.0345, 0.914, 0.7373], ["Al", 0.1818, 0.1115, 0.9255], ["Ga", 0.6113, 0.9145, 0.7844], ["O", 0.7352, 0.9294, 0.7398], ["O", 0.7783, 0.8153, 0.4605], ["O", 0.0681, 0.5783, 0.8057], ["N", 0.3439, 0.9765, 0.5289], ["Ga", 0.0302, 0.824, 0.6113], ["O", 0.504, 0.4744, 0.4765], ["Ga", 0.7052, 0.9424, 0.8757], ["N", 0.5954, 0.6044, 0.8713], ["O", 0.4185, 0.3495, 0.6638], ["O", 0.9809, 0.7828, 0.952], ["O", 0.351, 0.6249, 0.6567], ["Ga", 0.1843, 0.9814, 0.5446], ["O", 0.7048, 0.6782, 0.5428], ["O", 0.601, 0.9426, 0.561], ["Ga", 0.4428, 0.9319, 0.9292], ["O", 0.883, 0.9494, 0.8847], ["O", 0.7685, 0.0597, 0.5028], ["Ga", 0.004, 0.7199, 0.8372], ["Al", 0.8436, 0.2104, 0.8257], ["Al", 0.5828, 0.7771, 0.5595], ["O", 0.0651, 0.1635, 0.9578], ["O", 0.1317, 0.1327, 0.4351], ["Ga", 0.2366, 0.2177, 0.7707], ["Al", 0.8538, 0.9275, 0.4881], ["Al", 0.6069, 0.656, 0.7306], ["O", 0.269, 0.3988, 0.9618], ["O", 0.1268, 0.5925, 0.5854], ["Al", 0.1587, 0.9134, 0.7824], ["N", 0.5089, 0.5117, 0.7191], ["O", 0.224, 0.9993, 0.685], ["Al", 0.7032, 0.6741, 0.8279], ["Al", 0.8702, 0.4155, 0.9181], ["O", 0.6979, 0.5991, 0.7745], ["O", 0.0751, 0.0995, 0.5473], ["N", 0.4169, 0.1291, 0.6135], ["O", 0.9651, 0.6372, 0.5243], ["Ga", 0.1476, 0.5602, 0.911], ["O", 0.8566, 0.3651, 0.8011], ["N", 0.1087, 0.5747, 0.4466], ["Ga", 0.3842, 0.0181, 0.6557], ["O", 0.993, 0.1703, 0.85], ["O", 0.6951, 0.2847, 0.4704], ["O", 0.217, 0.4783, 0.736], ["Al", 0.8922, 0.0014, 0.7418], ["O", 0.5158, 0.4712, 0.5568], ["Al", 0.6303, 0.9271, 0.6964], ["Ga", 0.8975, 0.4645, 0.5098], ["Al", 0.1984, 0.4985, 0.7902], ["Ga", 0.5376, 0.1693, 0.7441], ["Ga", 0.3164, 0.2641, 0.6201], ["Ga", 0.5758, 0.1655, 0.8791], ["Ga", 0.1909, 0.6164, 0.6373], ["Al", 0.2269, 0.8383, 0.8724], ["O", 0.1975, 0.0667, 0.7869], ["O", 0.8822, 0.73, 0.6074], ["O", 0.5873, 0.3987, 0.8068], ["O", 0.8649, 0.1333, 0.7747], ["O", 0.2413, 0.2396, 0.8961], ["O", 0.0329, 0.8865, 0.8201], ["Al", 0.4688, 0.7349, 0.6489], ["O", 0.4568, 0.7331, 0.5253], ["Ga", 0.7574, 0.0195, 0.5595]]}, "structure_after_r2scan": {"lattice_angstrom": [[10.88, 0.0, 0.0], [0.0, 10.88, 0.0], [0.0, 0.0, 32.21]], "sites_fractional": [["Si", 0.0291, 0.0308, 0.4249], ["Si", 0.2187, 0.2501, 0.4219], ["Si", 0.9877, 0.5084, 0.4181], ["Si", 0.191, 0.7093, 0.4345], ["Si", 0.4796, 0.9852, 0.4199], ["Si", 0.7788, 0.3224, 0.4297], ["Si", 0.5286, 0.5343, 0.4275], ["Si", 0.7244, 0.7502, 0.4213], ["Si", 0.1096, 0.3771, 0.3763], ["Si", 0.3671, 0.1334, 0.3826], ["Si", 0.1209, 0.871, 0.3852], ["Si", 0.3621, 0.6283, 0.3903], ["Si", 0.628, 0.3914, 0.3822], ["Si", 0.8711, 0.1411, 0.3884], ["Si", 0.6157, 0.8795, 0.3768], ["Si", 0.8685, 0.6414, 0.3792], ["Si", 0.9923, 0.2449, 0.3373], ["Si", 0.2496, 0.998, 0.34], ["Si", 0.0013, 0.7557, 0.3379], ["Si", 0.2508, 0.5017, 0.3402], ["Si", 0.5022, 0.2526, 0.3405], ["Si", 0.7525, 0.0074, 0.3405], ["Si", 0.4907, 0.7444, 0.3396], ["Si", 0.7523, 0.5066, 0.3374], ["Si", 0.125, 0.125, 0.2955], ["Si", 0.375, 0.375, 0.2955], ["Si", 0.125, 0.625, 0.2955], ["Si", 0.375, 0.875, 0.2955], ["Si", 0.625, 0.125, 0.2955], ["Si", 0.875, 0.375, 0.2955], ["Si", 0.625, 0.625, 0.2955], ["Si", 0.875, 0.875, 0.2955], ["Si", 0.0, 0.0, 0.2533], ["Si", 0.25, 0.25, 0.2533], ["Si", 0.0, 0.5, 0.2533], ["Si", 0.25, 0.75, 0.2533], ["Si", 0.5, 0.0, 0.2533], ["Si", 0.75, 0.25, 0.2533], ["Si", 0.5, 0.5, 0.2533], ["Si", 0.75, 0.75, 0.2533], ["Si", 0.125, 0.375, 0.2111], ["Si", 0.375, 0.125, 0.2111], ["Si", 0.125, 0.875, 0.2111], ["Si", 0.375, 0.625, 0.2111], ["Si", 0.625, 0.375, 0.2111], ["Si", 0.875, 0.125, 0.2111], ["Si", 0.625, 0.875, 0.2111], ["Si", 0.875, 0.625, 0.2111], ["Si", 0.0, 0.25, 0.1689], ["Si", 0.25, 0.0, 0.1689], ["Si", 0.0, 0.75, 0.1689], ["Si", 0.25, 0.5, 0.1689], ["Si", 0.5, 0.25, 0.1689], ["Si", 0.75, 0.0, 0.1689], ["Si", 0.5, 0.75, 0.1689], ["Si", 0.75, 0.5, 0.1689], ["Si", 0.125, 0.125, 0.1267], ["Si", 0.375, 0.375, 0.1267], ["Si", 0.125, 0.625, 0.1267], ["Si", 0.375, 0.875, 0.1267], ["Si", 0.625, 0.125, 0.1267], ["Si", 0.875, 0.375, 0.1267], ["Si", 0.625, 0.625, 0.1267], ["Si", 0.875, 0.875, 0.1267], ["Si", 0.0057, 0.9941, 0.0822], ["Si", 0.2512, 0.2481, 0.0834], ["Si", 0.0043, 0.4937, 0.0842], ["Si", 0.2519, 0.7481, 0.0833], ["Si", 0.507, 0.9913, 0.084], ["Si", 0.7494, 0.2536, 0.0839], ["Si", 0.5042, 0.495, 0.0821], ["Si", 0.7606, 0.7408, 0.0825], ["Si", 0.1197, 0.3646, 0.0403], ["Si", 0.3826, 0.123, 0.0431], ["Si", 0.1307, 0.8654, 0.036], ["Si", 0.3698, 0.6143, 0.0413], ["Si", 0.6312, 0.3753, 0.0357], ["Si", 0.879, 0.1286, 0.0443], ["Si", 0.6327, 0.8596, 0.0401], ["Si", 0.8892, 0.6142, 0.0381], ["Si", 0.9846, 0.2514, 0.9944], ["Si", 0.2947, 0.971, 0.0018], ["Si", 0.0354, 0.7098, 0.9917], ["Si", 0.2314, 0.5005, 0.9984], ["Si", 0.523, 0.2199, 0.9972], ["Si", 0.736, 0.0215, 0.0055], ["Si", 0.4865, 0.7449, 0.9992], ["Si", 0.79, 0.4707, 0.9929], ["O", 0.9917, 0.9709, 0.4693], ["O", 0.339, 0.5793, 0.7967], ["N", 0.6872, 0.4309, 0.6364], ["O", 0.4735, 0.2447, 0.9488], ["Ga", 0.0858, 0.1333, 0.6862], ["Al", 0.1687, 0.4589, 0.4836], ["O", 0.2489, 0.3374, 0.4619], ["N", 0.0149, 0.4492, 0.8862], ["O", 0.8521, 0.8942, 0.5428], ["N", 0.5813, 0.7043, 0.612], ["O", 0.5598, 0.0623, 0.4525], ["O", 0.6296, 0.6423, 0.4381], ["Ga", 0.3285, 0.4965, 0.6921], ["Ga", 0.8304, 0.2551, 0.7259], ["O", 0.5215, 0.6763, 0.9522], ["Ga", 0.1035, 0.3107, 0.8645], ["Ga", 0.8375, 0.053, 0.6474], ["O", 0.7179, 0.8074, 0.9158], ["O", 0.1105, 0.8329, 0.5613], ["O", 0.2519, 0.3765, 0.5817], ["N", 0.9029, 0.1184, 0.6968], ["Ga", 0.4462, 0.0778, 0.5608], ["Ga", 0.71, 0.4377, 0.7709], ["O", 0.1289, 0.2562, 0.7243], ["Ga", 0.4156, 0.5722, 0.5198], ["Ga", 0.0095, 0.1721, 0.597], ["N", 0.8829, 0.4287, 0.4507], ["N", 0.8863, 0.3553, 0.9719], ["N", 0.9031, 0.4126, 0.7117], ["Ga", 0.5997, 0.3774, 0.5186], ["O", 0.8179, 0.9837, 0.9664], ["O", 0.225, 0.8156, 0.7447], ["O", 0.2109, 0.7703, 0.4843], ["O", 0.9893, 0.9918, 0.6289], ["O", 0.1331, 0.2076, 0.6373], ["Al", 0.5616, 0.395, 0.6815], ["Al", 0.8451, 0.7344, 0.551], ["N", 0.8133, 0.1489, 0.5984], ["O", 0.7673, 0.3693, 0.8756], ["O", 0.4871, 0.332, 0.881], ["O", 0.3545, 0.8043, 0.8981], ["O", 0.5276, 0.074, 0.7864], ["Ga", 0.6421, 0.5478, 0.5855], ["Al", 0.8582, 0.8698, 0.9333], ["Ga", 0.4256, 0.6465, 0.8993], ["N", 0.4031, 0.8691, 0.9842], ["O", 0.7077, 0.1399, 0.8584], ["Al", 0.9993, 0.0188, 0.8597], ["O", 0.6285, 0.1151, 0.9881], ["O", 0.4027, 0.881, 0.4452], ["O", 0.3074, 0.5217, 0.8969], ["Ga", 0.7266, 0.753, 0.642], ["O", 0.6759, 0.8545, 0.8292], ["Ga", 0.8026, 0.4971, 0.6756], ["N", 0.8457, 0.6524, 0.8453], ["O", 0.5067, 0.0594, 0.6982], ["O", 0.1023, 0.773, 0.6586], ["O", 0.2478, 0.5631, 0.5178], ["O", 0.551, 0.2054, 0.5307], ["Al", 0.6333, 0.1475, 0.4872], ["Ga", 0.9223, 0.5022, 0.8361], ["O", 0.2842, 0.034, 0.953], ["O", 0.1768, 0.3544, 0.812], ["Al", 0.1409, 0.8725, 0.7017], ["O", 0.7413, 0.6517, 0.6895], ["Ga", 0.4467, 0.4532, 0.7725], ["O", 0.3828, 0.8773, 0.6356], ["O", 0.7232, 0.9252, 0.6549], ["O", 0.3879, 0.289, 0.7598], ["Ga", 0.7893, 0.3281, 0.5948], ["Al", 0.6679, 0.6571, 0.924], ["O", 0.9634, 0.3466, 0.5991], ["Ga", 0.6098, 0.4397, 0.8643], ["N", 0.5385, 0.0126, 0.8975], ["N", 0.6541, 0.3078, 0.726], ["Ga", 0.3434, 0.7516, 0.7824], ["N", 0.7512, 0.4309, 0.5471], ["O", 0.1404, 0.9968, 0.8877], ["N", 0.76, 0.5367, 0.9451], ["O", 0.1601, 0.4782, 0.6622], ["O", 0.1152, 0.7233, 0.8792], ["Ga", 0.0747, 0.4139, 0.7073], ["O", 0.5503, 0.7894, 0.6936], ["Ga", 0.0985, 0.4302, 0.5765], ["Al", 0.3549, 0.8537, 0.4954], ["Al", 0.3599, 0.3538, 0.9204], ["O", 0.2581, 0.849, 0.8199], ["O", 0.0502, 0.4202, 0.5204], ["Al", 0.1234, 0.6838, 0.5324], ["N", 0.1366, 0.6012, 0.9697], ["O", 0.5073, 0.7796, 0.7708], ["O", 0.0222, 0.9303, 0.738], ["Al", 0.1733, 0.1182, 0.9269], ["Ga", 0.5984, 0.9278, 0.7857], ["O", 0.7218, 0.9423, 0.7406], ["O", 0.7775, 0.8229, 0.4614], ["O", 0.0592, 0.5905, 0.8069], ["N", 0.3339, 0.9851, 0.5292], ["Ga", 0.0182, 0.837, 0.6109], ["O", 0.4987, 0.4824, 0.4768], ["Ga", 0.6928, 0.959, 0.8776], ["N", 0.585, 0.6129, 0.8723], ["O", 0.4048, 0.3606, 0.665], ["O", 0.97, 0.7743, 0.9519], ["O", 0.3387, 0.6369, 0.6568], ["Ga", 0.1734, 0.9928, 0.5433], ["O", 0.6944, 0.6893, 0.5437], ["O", 0.5923, 0.9541, 0.562], ["Ga", 0.4323, 0.9332, 0.9316], ["O", 0.8742, 0.9538, 0.8853], ["O", 0.7641, 0.0706, 0.5038], ["Ga", 0.9917, 0.7342, 0.8377], ["Al", 0.8237, 0.2287, 0.832], ["Al", 0.5722, 0.7887, 0.5597], ["O", 0.0571, 0.172, 0.9583], ["O", 0.1324, 0.1343, 0.437], ["Ga", 0.2262, 0.2309, 0.7722], ["Al", 0.8495, 0.938, 0.4887], ["Al", 0.593, 0.6694, 0.7312], ["O", 0.3082, 0.4104, 0.9679], ["O", 0.1156, 0.605, 0.5856], ["Al", 0.1473, 0.9271, 0.7831], ["N", 0.4952, 0.5249, 0.7195], ["O", 0.2122, 0.0126, 0.6864], ["Al", 0.6906, 0.6883, 0.8294], ["Al", 0.8616, 0.4224, 0.9192], ["O", 0.684, 0.614, 0.7751], ["O", 0.0682, 0.1129, 0.5495], ["N", 0.3996, 0.1388, 0.6128], ["O", 0.9555, 0.6472, 0.5242], ["Ga", 0.1353, 0.5733, 0.9112], ["O", 0.8452, 0.3782, 0.8021], ["N", 0.1032, 0.5794, 0.4472], ["Ga", 0.3708, 0.0297, 0.6558], ["O", 0.9795, 0.1836, 0.8528], ["O", 0.6869, 0.2919, 0.4707], ["O", 0.2057, 0.4884, 0.7378], ["Al", 0.8778, 0.0161, 0.7442], ["O", 0.5066, 0.481, 0.5569], ["Al", 0.6173, 0.9396, 0.697], ["Ga", 0.8887, 0.4736, 0.5089], ["Al", 0.1889, 0.5098, 0.792], ["Ga", 0.5259, 0.183, 0.7445], ["Ga", 0.3032, 0.2753, 0.6211], ["Ga", 0.5602, 0.1788, 0.8945], ["Ga", 0.1783, 0.6299, 0.6375], ["Al", 0.2175, 0.8494, 0.8734], ["O", 0.1882, 0.0799, 0.7882], ["O", 0.8713, 0.7407, 0.6075], ["O", 0.5778, 0.4109, 0.8068], ["O", 0.846, 0.1466, 0.7779], ["O", 0.2314, 0.2517, 0.8991], ["O", 0.0215, 0.9002, 0.8204], ["Al", 0.4567, 0.7467, 0.6491], ["O", 0.4472, 0.7426, 0.5257], ["Ga", 0.7498, 0.0306, 0.5601]]}, "definitions": "The barrier for holes is the channel's valence edge less the insulator's, and that for electrons is the insulator's conduction edge less the channel's. By our own rule, the glass's valence edge passes over one filled level for every 20 anions, which in oxides usually puts it 0.2 to 0.7 eV under the highest, and with nitrogen can put it further. Its conduction edge passes over up to as many empty levels that are spread over fewer than ten atoms.", "notes_on_the_results": {"why_null": "Most of this design's stacks have no gap, so charge can cross their interfaces and pin the line-up. The mean barriers are left null, as are those of each stack with no gap."}, "run_times": ["r²SCAN and HSE06 on the channel's crystal in our DFT code (8 atoms): 26 s on 16 vCPUs (Intel Xeon).", "melt, quench and vibrations of the glass with PET-MAD, 6 runs (130 atoms): 3,123 to 5,122 s each on 4 vCPUs (AMD EPYC).", "r²SCAN relaxation of the glass in our DFT code, 6 runs (130 atoms): 196 to 687 s each on 16 vCPUs (AMD EPYC).", "levels of the glass in our DFT code, once with HSE06 and twice with dielectric-dependent PBE0, 6 runs (130 atoms): 336 to 909 s each on 16 vCPUs (AMD EPYC, Intel Xeon).", "melt and quench of the insulator on the channel with PET-MAD, 10 runs (244 atoms): 573 to 1,745 s each on 16 vCPUs (AMD EPYC, Intel Xeon).", "r²SCAN relaxation of the stack in our DFT code, 10 runs (244 atoms): 119 to 172 s each on 16 vCPUs (AMD EPYC, Intel Xeon)."]}